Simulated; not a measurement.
{"formula": "Ti5NbNi4", "space_group": "P4/mmm", "property": "plasma frequency and Fermi velocity", "method": {"name": "r²SCAN", "program": "The DFT code and BoltzTraP2 26.3.1", "known_error": "In our tests on 28 metals, its plasma frequencies missed the measured ones by 13% in the median and were mostly too high, most of all in the magnets Fe and FeSn, at 1.7 and 2.6 times the measured."}, "notes": ["BoltzTraP2 interpolated the bands from 952 irreducible k-points. The sums over the Fermi surface are at 300 K, without spin–orbit coupling. The plasma frequency is Drude's, unscreened. All electrons are taken to have one mean free path λ, which isn't calculated. Correlations that make electrons heavier are left out.", "These are the figures of the magnetic order that is given, and can change much with that order.", "The remaining notes are on the crystal's structure and ground state.", "r²SCAN can give a metal moments that are too large, or that the real one lacks, and can choose the wrong order."], "caution": "The crystal's structure or ground state is in some doubt; see the notes after the results.", "structure": {"cell": {"a": 2.928, "c": 16.651}, "sites": [["Ti", "1a", 0, 0, 0], ["Ti", "2g", 0, 0, 0.1886], ["Ti", "2g", 0, 0, 0.3773], ["Nb", "1d", 0.5, 0.5, 0.5], ["Ni", "2h", 0.5, 0.5, 0.085], ["Ni", "2h", 0.5, 0.5, 0.2917]], "relaxed_in": "r²SCAN", "starting_structure": "a calculated one from the Alexandria database"}, "values": {"plasma_frequency_eV": 3.74, "rms_fermi_velocity_1e5_m_per_s": 2.97, "resistivity_times_mean_free_path_1e-16_ohm_m2": 11.3, "lowest_plasma_frequency_eV": 2.4, "highest_plasma_frequency_eV": 4.25, "resistivity_times_mean_free_path_along_best_axis_1e-16_ohm_m2": 8.84, "resistivity_times_mean_free_path_along_worst_axis_1e-16_ohm_m2": 25.5}, "ground_state": {"method": "r²SCAN", "program": "dft", "energy_above_hull_meV_per_atom": 63, "magnetic_order": "antiferromagnetic", "kind_of_order_is_decided_in_this_method": false}, "notes_on_the_results": {"notes": ["The plasma frequency is 4.25 eV in the ab plane and 2.40 along c, with a root mean square of 3.74. On their own k-mesh, these sums have 0.87 states per eV and atom at the Fermi level.", "The resistivity times λ is 8.84 × 10⁻¹⁶ Ω m² in the ab plane and 25.5 along c, with a harmonic mean of 11.3.", "The remaining notes are on the crystal's structure and ground state.", "The magnetic order is undecided, since the lowest states are too close to rank with confidence."]}, "run_times": {"this_property": ["r²SCAN single point with band energies, 8 runs (10 atoms, 576 k-points, spin-polarised): from 21 s (bands at 63 k-points) to 57 s (bands at 320 k-points) on 16 vCPUs (AMD EPYC), summing to 5.5 min.", "BoltzTraP2, band interpolation and Boltzmann transport, 4 runs (10 atoms, 20 bands): from 6 s (156 irreducible k-points) to 13 s (952 irreducible k-points) on 4 vCPUs (AMD EPYC), summing to 33 s.", "Together these used 90 vCPU-minutes."]}}